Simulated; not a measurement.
{"formula": "CsTl2Sc3F12", "space_group": "R-3m", "property": "electric field gradients and quadrupole couplings", "method": {"name": "r²SCAN", "program": "dft", "known_error": "In our tests on 74 crystals, 83 quadrupole couplings of various elements lay typically 10% from the measured ones, and within 25% four times in five, though small ones can be far off."}, "notes": ["The gradients are for atoms at rest. Vzz is the tensor's principal value of largest size. A coupling is the size of eQVzz/h, for the isotope's tabulated quadrupole moment Q (Stone, IAEA, INDC(NDS)-0833, 2021). A site's number counts its element's sites in the structure's order.", "Spin–orbit coupling is left out, which can move the gradients at and beside Tl. In our tests it moved some heavy elements' by next to nothing, and Bi's in Bi₂Se₃ by over half.", "We haven't compared a gradient at Tl with measurement, so the known error doesn't cover it.", "The remaining notes are on the crystal's structure and ground state.", "The gap of a halide in r²SCAN is typically 25 to 35% too narrow, by our tests.", "With spin–orbit coupling a gap in r²SCAN is usually too narrow, so it needn't be nearer the real one than the gap without."], "values": {"sites": {"Cs": {"Vzz_1e21_V_per_m2": 4.52, "asymmetry": 0.0, "isotope": "133Cs", "quadrupole_coupling_size_MHz": 0.375, "highest_NQR_line_MHz": 0.08}, "Tl": {"Vzz_1e21_V_per_m2": -15.6, "asymmetry": 0.0}, "Sc": {"Vzz_1e21_V_per_m2": -3.84, "asymmetry": 0.35, "Vzz_axis": "towards a neighbouring F", "isotope": "45Sc", "quadrupole_coupling_size_MHz": 20.4, "highest_NQR_line_MHz": 4.32}, "F1": {"Vzz_1e21_V_per_m2": 4.79, "asymmetry": 0.22}, "F2": {"Vzz_1e21_V_per_m2": 3.67, "asymmetry": 0.03}}}, "structure": {"cell": {"a": 7.797, "c": 19.421}, "sites": [["Cs", "3a", 0, 0, 0], ["Tl", "6c", 0, 0, 0.3557], ["Sc", "9d", 0.5, 0, 0.5], ["F", "18h", 0.1209, 0.8791, 0.1481], ["F", "18h", 0.1343, 0.8657, 0.734]], "relaxed_in": "r²SCAN", "starting_structure": "a calculated one from the Alexandria database"}, "ground_state": {"method": "r²SCAN", "program": "dft", "energy_above_hull_meV_per_atom": 16, "magnetic_order": "none"}, "run_times": {"this_property": ["r²SCAN single point with electric field gradients (18 atoms, 5×5×5 k-mesh): 24 s on 4 vCPUs (Intel Xeon)."]}}